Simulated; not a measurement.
{"formula": "Tl5IF8", "space_group": "I-4", "property": "Bader charges", "method": {"name": "r²SCAN, with Bader's analysis of the density", "program": "our DFT code", "known_error": "In our tests on over 100 crystals, our DFT code's and VASP's mean charges of an element differed by 0.01 e in the median, and by about 0.3 e at most, in perchlorates, where our DFT code's match a calculation with all the electrons."}, "notes": ["Sites are numbered by element in the order of the structure's list, and are given only where an element's atoms differ by 0.05 e or more.", "A Bader charge is not an oxidation state: in a salt it's usually smaller, and in an alloy it also counts how the atoms share the space.", "Our own script averages the atoms' charges, and gives any maximum of the density on a bond between two like atoms of a non-metal or metalloid to those atoms.", "The values leave out spin–orbit coupling.", "The remaining notes are on the crystal's structure and ground state.", "The gap of a halide in r²SCAN is typically 25 to 35% too narrow, by our tests."], "structure": {"cell": {"a": 7.834, "c": 9.746}, "sites": [["Tl", "2a", 0, 0, 0], ["Tl", "8g", 0.0584, 0.2545, 0.618], ["I", "2c", 0, 0.5, 0.25], ["F", "8g", 0.0448, 0.308, 0.8679], ["F", "8g", 0.072, 0.2501, 0.2475]], "relaxed_in": "r²SCAN", "starting_structure": "a calculated one from the Alexandria database"}, "values": {"mean_charges_e": {"Tl": 0.83, "I": 1.87, "F": -0.75}, "charges_of_unlike_sites_e": {"Tl1": 0.89, "Tl2": 0.82, "F1": -0.79, "F2": -0.71}, "mean_basin_volumes_Å3": {"Tl": 29.6, "I": 25.1, "F": 15.7}}, "ground_state": {"method": "r²SCAN", "program": "our DFT code", "energy_above_hull_meV_per_atom": 79, "magnetic_order": "none"}, "run_times": {"this_property": ["Our DFT code, r²SCAN single point with Bader charges (14 atoms, 5×5×5 k-mesh): 30 s on 4 vCPUs (Intel Xeon)."]}}